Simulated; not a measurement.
{"formula": "ZnGa3Sb4", "space_group": "I-42m", "property": "optical response and colour of a metal", "method": {"name": "r²SCAN+rVV10", "program": "dft", "known_error": "In our tests on 21 metals, its reflectance near 633 nm missed the measured one by 4 percentage points in the median, but by 19 to 28 in copper, TiN and AuAl₂, and in an earlier test by 38 in VN."}, "notes": ["The spectrum is that of independent particles, without local fields or spin–orbit coupling. The free electrons' damping isn't calculated, but taken as 0.1 eV. The transitions between bands are smeared by 0.1 eV, and their lifetimes, which would smooth peaks and dips, are left out.", "A reflectance is a flat surface's at normal incidence, and the colour is that of its mirror reflection in daylight. They and ε are means over polarisations. The film is free-standing and has that mean ε, and the sunlight is AM1.5G. The sphere is far smaller than the wavelength, and a value for a range is a mean over photon energy.", "The lowest plasmon is taken as the first energy at which ε₁ rises through zero with an ε₂ under 2, or under 5 if that zero is sharp. The strongest peak of energy loss can lie far higher. Over 8 eV ε₁ often grazes zero, so the plasmon can be many eV wide, and another zero could have counted. Its energy hasn't been tested against measurement."], "structure": {"cell": {"a": 6.078, "c": 12.158}, "sites": [["Zn", "2a", 0, 0, 0], ["Ga", "2b", 0, 0, 0.5], ["Ga", "4d", 0, 0.5, 0.25], ["Sb", "8i", 0.2477, 0.2477, 0.1236]], "relaxed_in": "r²SCAN+rVV10", "starting_structure": "a calculated one from the Alexandria database"}, "values": {"unscreened_plasma_energy_of_free_electrons_eV": 3.72, "polarisation_of_plasmon_and_onset": "none, as they are those of the mean ε", "lowest_plasmon_eV": 14.25, "interband_onset_eV": null, "reflectance_percent": {"450 nm": 36, "550 nm": 35, "633 nm": 34, "650 nm": 32}, "permittivity_at_633_nm": {"ε1": 12, "ε2": 5.7}, "interband_ε2": {"0.5 eV": 1.4, "0.75 eV": 5.9, "1 eV": 7.5, "1.25 eV": 5.6, "1.5 eV": 2.8, "2 eV": 6.4, "3 eV": 10, "5 eV": 11}, "colour_CIELAB": {"L*": 66, "a*": 0, "b*": -2, "C*": 2}, "sunlight_absorbed_by_an_opaque_piece_percent": 63, "daylight_through_a_10_nm_film_percent": 43, "width_of_hyperbolic_range_eV": 0.0, "absorption_of_a_small_sphere_in_water_um2_per_um3": {"400 to 700 nm": 7.4, "700 to 1350 nm": 10}, "mean_interband_ε2_from_800_to_2500_nm": 5.2}, "ground_state": {"method": "r²SCAN+rVV10", "program": "dft", "energy_above_hull_meV_per_atom": 32, "magnetic_order": "none"}, "notes_on_the_results": {"notes": ["The mean ε₁ first rises through zero at 1.25 eV, but with an ε₂ of 6.3 that is too damped to count as a plasmon. The lowest zero that is sharp, or has little loss, is the plasmon at 14.25 eV.", "Up to 8 eV, the mean ε₂ of the transitions between bands has local peaks of 7.6 at 1.0 eV and 25 at 3.8 eV. It is already over 1 at 0.3 eV, the lowest energy that is looked at, so no onset is given. A clear window, in which it stays under 1 just above the plasmon, is looked for only where the plasmon lies under 5 eV.", "Between 0.5 and 5 eV, a small sphere of it in water absorbs with its most prominent peak at 1.28 eV, where its cross-section for each volume is 16 μm² per μm³ and ε is 0.44 + 5.2i. By 5 eV that cross-section has risen further, to 48. The sphere's plasmon needs ε₁ near −3.5 and a small ε₂.", "From 3.92 eV to 3.97 eV, ε₁ is negative for one polarisation and positive for another. But to count as hyperbolic it has to be larger in size than ε₂ in both, and no such range is 0.05 eV wide. Within that stretch it comes nearest at 3.95 eV, where ε is −0.90 + 22i across c and 0.92 + 24i along c."]}, "run_times": {"this_property": ["r²SCAN+rVV10 single point with independent-particle optics (8 atoms, 245 k-points, 118 bands, k·p interpolation between the k-points): 84 s on 4 vCPUs (AMD EPYC)."]}}